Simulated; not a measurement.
{"formula": "C16H11MnN4O3", "space_group": "P-1", "property": "effective masses", "method": {"name": "r²SCAN+rVV10 without spin–orbit coupling or phonons, as the bare bands' conductivity masses, averaged over each edge's carriers at 300 K", "program": "The DFT code and BoltzTraP2 26.3.1"}, "notes": ["A carrier's mass is the harmonic mean over directions.", "The distance to the next band is the least at one k-point, among the states within 0.1 eV of the edge.", "A density-of-states mass gives the effective density of states at 300 K, and can lie under the conductivity mass where a band isn't parabolic.", "Values are capped at 50 mₑ. A heavier mass is only rough, and the interpolation's noise can make it far too light.", "Coordinates of k are in the reciprocal axes of the conventional cell.", "The remaining notes are on the crystal's structure and ground state.", "In a crystal of molecules, the gap in r²SCAN+rVV10 was typically 35 to 45% narrower than by G₀W₀ in our tests."], "values": {"electron_mass_mₑ": 12, "electron_masses_by_direction_mₑ": {"at 15° from c": 6.0, "at 27° from [1−10]": 18, "at 17° from [110]": 37}, "electron_density_of_states_mass_mₑ": 7.4, "effective_density_of_conduction_states_at_300_K_per_cm3": 5.1e+20, "conduction_bottom_at": "zone-boundary point k = (0, 0.5, −0.5)", "distance_to_the_next_conduction_band_eV": 0.04, "hole_mass_mₑ": 23, "hole_masses_by_direction_mₑ": {"at 16° from b": 11, "at 19° from the normal to the bc plane": 23, "normal to the ab plane": "over 50"}, "hole_density_of_states_mass_mₑ": 11, "effective_density_of_valence_states_at_300_K_per_cm3": 8.9e+20, "valence_top_at": "zone-boundary point k = (0.5, −0.5, 0.5)", "distance_to_the_next_valence_band_eV": 0.02}, "structure": {"cell": {"a": 5.76, "b": 9.537, "c": 13.571, "alpha": 105.28, "beta": 95.23, "gamma": 102.67}, "sites": [["Mn", "2i", 0.2291, 0.2938, 0.0959], ["C", "2i", 0.0008, 0.3186, 0.2135], ["C", "2i", 0.0421, 0.3227, -0.0044], ["C", "2i", 0.0685, 0.8311, 0.8542], ["C", "2i", 0.1282, 0.1032, 0.152], ["C", "2i", 0.2411, 0.3415, 0.2615], ["C", "2i", 0.2846, 0.9339, 0.3466], ["C", "2i", 0.2823, 0.5732, 0.4032], ["C", "2i", 0.2879, 0.8345, 0.5875], ["C", "2i", 0.2954, 0.0655, 0.4254], ["C", "2i", 0.2994, 0.9646, 0.6658], ["C", "2i", 0.3236, 0.2109, 0.2235], ["C", "2i", 0.3861, 0.1972, 0.0064], ["C", "2i", 0.439, 0.4686, 0.1146], ["C", "2i", 0.4825, 0.6834, 0.4597], ["C", "2i", 0.4909, 0.9206, 0.3011], ["C", "2i", 0.4931, 0.8196, 0.5418], ["O", "2i", 0.0795, 0.6602, 0.0703], ["O", "2i", 0.4229, 0.4174, 0.87], ["O", "2i", 0.4877, 0.1302, 0.9495], ["N", "2i", 0.0739, 0.8223, 0.3116], ["N", "2i", 0.3189, 0.3563, 0.5752], ["N", "2i", 0.3721, 0.473, 0.3374], ["N", "2i", 0.3843, 0.483, 0.6488], ["H", "2i", 0.044, 0.1924, 0.639], ["H", "2i", 0.0832, 0.7262, 0.2608], ["H", "2i", 0.1105, 0.6028, 0.7715], ["H", "2i", 0.0917, 0.5586, 0.4045], ["H", "2i", 0.1319, -0.0095, 0.1104], ["H", "2i", 0.1221, 0.7461, 0.5621], ["H", "2i", 0.138, 0.0775, 0.4616], ["H", "2i", 0.1423, 0.9781, 0.7017], ["H", "2i", 0.2418, 0.8847, 0.9016], ["H", "2i", 0.4967, 0.1951, 0.2484], ["H", "2i", 0.4858, 0.8196, 0.2401]], "relaxed_in": "r²SCAN+rVV10", "starting_structure": "a measured one from the Crystallography Open Database"}, "ground_state": {"method": "r²SCAN+rVV10", "program": "dft", "energy_above_hull_meV_per_atom": 294, "magnetic_order": "none"}, "notes_on_the_results": {"notes": ["Holes, whose edge lies at the zone-boundary point k = (0.5, −0.5, 0.5): 11.4 mₑ at 16° from b, 23.0 at 19° from the normal to the bc plane and 1900 normal to the ab plane, with a harmonic mean of 22.7. Their density-of-states mass, with all bands and valleys, is 10.8 mₑ. At the edge's own wavevector, the next band lies 0.10 eV lower. Among the states within 0.1 eV of the edge, that vertical distance falls to about 0.02 eV.", "The remaining notes are on the crystal's structure and ground state.", "Its volume ends 5% smaller than in the measured structure from which it began. The calculation leaves out thermal and zero-point expansion."], "on_the_method": {"known_error": "We have no test on crystals of molecules or on bands as narrow as its electrons' and holes', whose masses depend strongly on the functional, and whose real carriers often hop as small polarons."}}, "run_times": {"this_property": ["r²SCAN+rVV10 single point with band energies, 4 runs (70 atoms, 16 k-points): from 12 s (bands at 43 k-points) to 2.0 min (bands at 320 k-points) on 16 vCPUs (AMD EPYC), summing to 3.8 min.", "BoltzTraP2, band interpolation and Boltzmann transport (70 atoms, 4 bands, 216 irreducible k-points): 2 s on 4 vCPUs (AMD EPYC).", "Together these used 61 vCPU-minutes."]}}